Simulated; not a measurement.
{"formula": "Y3Co2", "space_group": "Pnnm", "property": "orbital make-up of the electronic states", "method": {"name": "r²SCAN, with Löwdin's projections of the states", "program": "our DFT code", "known_error": "In our tests on 61 crystals, our DFT code and VASP agreed within 0.05 eV on a centre and 1 point on a share nine times in ten, but another choice of orbitals often changes a share by 10 to 60% of itself, and typically moves a centre by 0.1 eV, or by 0.3 for an early metal's d and 0.7 for a metal's p."}, "notes": ["Our DFT code projects the states on free atoms' orbitals, made orthogonal by Löwdin's method, and our own script averages over energy, so counts and shares are approximate.", "A shell's centre is the mean energy of the middle 80% of its filled states, over all its element's atoms, and its marks are the means around their 10% and 90% points. Its count includes its share of the bonds, so a formally empty shell has one too.", "Energies are from the Fermi level, and states are counted down to −12 eV, or −17 for Y 4d. A shell may have gaps between its marks, so its centre is a mean and needn't be a level. Weight in a distant band can pull a mark far out, and the centre too.", "Densities of states are of both spins, and are converged to about 5%, except beside narrow peaks and in dips. Those at the Fermi level are averaged over about 0.1 eV, so beside a steep edge they take in its tail.", "The rest of the states lies in shells that aren't named, such as most elements' outer s, or in no orbital, as between the atoms. Most metals' empty p shells aren't projected on, so their neighbours' counts and shares take in part of that weight.", "The d shell of Y is wide enough to take in part of the neighbours' states, so its weight in the filled states and at the Fermi level can be too high.", "The remaining notes are on the crystal's structure and ground state.", "r²SCAN puts the magnetic metals Cr, Fe and Co too low in energy beside many of their compounds, so one that has been made can seem unstable, most of all where that element is among its competing phases.", "r²SCAN can give a metal moments that are too large, or that the real one lacks, and can choose the wrong order."], "caution": "The crystal's structure or ground state is in some doubt; see the notes after the results.", "structure": {"cell": {"a": 9.495, "b": 12.102, "c": 4.039}, "sites": [["Y", "4g", 0.0685, 0.1387, 0], ["Y", "4g", 0.1302, 0.6149, 0], ["Y", "4g", 0.3088, 0.8777, 0], ["Co", "4g", 0.3483, 0.2779, 0], ["Co", "4g", 0.3911, 0.4619, 0]], "relaxed_in": "r²SCAN", "starting_structure": "a measured one from the Crystallography Open Database"}, "values": {"filled_shells": {"Y 4d": {"electrons_per_atom": 2.1, "centre_eV": -1.6, "lower_mark_eV": -3.2, "upper_mark_eV": -0.3}, "Co 3d": {"electrons_per_atom": 7.9, "centre_eV": -2.03, "lower_mark_eV": -3.4, "upper_mark_eV": -0.8}}, "states_at_the_fermi_level_per_eV_per_atom": 0.65, "mean_states_per_eV_per_atom_in_ranges_from_the_fermi_level": {"−1.5 to 0 eV": 1.13, "−0.3 to 0 eV": 0.72, "0 to 0.3 eV": 0.84, "0 to 1.5 eV": 1.21}, "shares_at_the_fermi_level_percent": {"Y 4d": 56, "Co 3d": 27, "the rest": 17}, "states_at_the_fermi_level_per_eV_per_atom_of_its_element": {"Y 4d": 0.6, "Co 3d": 0.44}}, "ground_state": {"method": "r²SCAN", "program": "our DFT code", "energy_above_hull_meV_per_atom": 51, "magnetic_order": "ferrimagnetic", "kind_of_order_is_decided_in_this_method": false}, "notes_on_the_results": {"notes": ["Within 1.5 eV of the Fermi level the density of states, per eV and atom and averaged over about 0.1 eV, is highest (1.62) at the lower end of that range. Within 1.5 eV of the Fermi level it is lowest (0.63) at −0.05 eV.", "The remaining notes are on the crystal's structure and ground state.", "The magnetic order is undecided, since the lowest states are too close to rank with confidence.", "In its magnetic order, a distortion shifts atoms by up to 0.04 Å, which is averaged out in the structure that is given."]}, "run_times": {"this_property": ["Our DFT code, r²SCAN single point with density of states (40 atoms, 60 k-points, 378-point k-mesh for the density of states, spin-polarised): 16 min on 16 vCPUs (AMD EPYC)."]}}